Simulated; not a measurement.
{"material": "amorphous Al₈₅Sc₁₅ oxynitride with 50% N", "nominal_atomic_percent": {"Al": 38.64, "N": 27.27, "O": 27.27, "Sc": 6.82}, "how_its_cells_were_made": "The learned potential PET-MAD-S 1.6 cooled 6 melts of about 99 atoms (starting temperature 3500 to 3900 K) at 76 to 87 K/ps, with its pressure corrected to DFT's, to 45% of their starting temperature, and then to 300 K in a few ps. VASP, in r²SCAN+rVV10 without spin, then relaxed each glass's atoms and volume at 0 K. Springs kept the hot anions from pairing. So fast a quench leaves more disorder than a real glass has, and the composition may really crystallise or unmix.", "cell": "Number 4 of 6. One cell's values scatter about the glass's.", "atoms_in_the_cell": {"Al": 38, "N": 27, "O": 27, "Sc": 7}, "structure": {"method": "A learned potential's quench, last relaxed in r²SCAN+rVV10 by our DFT code.", "cubic_cell_side_angstrom": 10.477, "positions_angstrom": {"Al": [[9.46, 0.69, 0.11], [3.69, 3.48, 6.66], [0.58, 6.77, 0.94], [4.43, 6.55, 7.11], [8.78, 6.42, 2.26], [0.48, 3.44, 5.79], [4.28, 1.47, 1.52], [6.58, 9.93, 0.38], [4.49, 1.49, 9.07], [6.66, 3.82, 10.17], [9.24, 9.36, 2.28], [4.63, 8.77, 9.34], [5.13, 8.91, 5.29], [9.14, 5.46, 9.56], [9.67, 10.38, 7.42], [5.95, 1.52, 5.51], [5.31, 3.09, 3.68], [1.69, 5.86, 5.79], [0.74, 8.38, 3.66], [5.56, 7.79, 2.18], [6.22, 6.82, 9.94], [6.0, 5.5, 5.39], [7.73, 3.9, 7.27], [0.12, 1.02, 4.46], [8.52, 2.09, 5.44], [1.42, 9.51, 9.62], [7.29, 2.04, 2.02], [3.11, 1.13, 5.8], [9.43, 2.66, 8.62], [6.4, 10.46, 3.33], [2.86, 6.41, 2.87], [1.73, 2.31, 10.45], [6.07, 5.19, 2.07], [8.97, 5.93, 5.12], [3.39, 9.56, 3.54], [8.16, 9.41, 5.36], [1.32, 0.71, 1.96], [1.42, 4.34, 8.56]], "N": [[5.59, 8.38, 0.44], [1.28, 2.62, 1.87], [7.61, 5.37, 6.26], [1.98, 4.17, 6.81], [0.87, 0.47, 0.18], [10.07, 7.69, 2.39], [3.36, 9.79, 5.44], [8.24, 9.15, 7.57], [8.18, 3.94, 9.09], [4.33, 2.45, 5.13], [6.03, 0.74, 1.54], [8.44, 9.66, 0.58], [9.35, 0.38, 5.7], [5.15, 9.1, 3.4], [8.96, 0.94, 8.82], [4.22, 3.2, 2.22], [5.32, 7.37, 8.42], [6.37, 10.2, 5.74], [5.62, 5.26, 0.19], [5.46, 7.2, 5.72], [2.05, 5.86, 1.36], [6.75, 1.83, 3.82], [7.97, 6.86, 9.28], [1.6, 1.9, 5.13], [0.32, 10.19, 3.16], [9.76, 2.71, 4.22], [7.08, 2.29, 6.67]], "O": [[7.97, 9.65, 3.48], [1.02, 7.75, 5.3], [2.49, 5.31, 4.22], [0.24, 5.57, 8.84], [7.06, 6.75, 2.18], [5.81, 2.51, 9.44], [3.7, 1.77, 7.5], [3.07, 0.46, 2.47], [3.41, 1.42, 10.44], [5.55, 10.39, 9.15], [3.0, 9.19, 8.94], [2.71, 3.82, 9.69], [4.57, 6.33, 2.43], [9.57, 5.58, 0.85], [2.72, 6.82, 6.94], [8.94, 5.23, 3.47], [8.52, 7.66, 5.29], [9.52, 3.08, 6.88], [8.93, 1.86, 1.37], [2.44, 8.15, 3.11], [0.65, 9.6, 7.96], [7.14, 3.72, 1.53], [4.83, 4.82, 6.7], [5.98, 4.68, 3.85], [0.54, 8.08, 10.2], [0.05, 5.24, 5.57], [0.55, 2.88, 9.23]], "Sc": [[9.83, 3.53, 2.39], [7.25, 7.33, 7.21], [2.47, 3.21, 3.48], [3.61, 4.75, 0.67], [2.07, 8.69, 6.74], [9.11, 8.46, 9.4], [7.08, 0.44, 7.81]]}}, "density": {"method": "The volume that VASP's r²SCAN+rVV10 gave after the learned potential's quench.", "known_error": "It was 4% from the measured density (root mean square) in 45 oxide glasses and dense films.", "g_per_cm3": 3.1}, "thermal_conductivity": {"method": "Calculated by the harmonic theory of Allen and Feldman, in r²SCAN+rVV10 without spin, by our plane-wave PAW DFT code. That relaxed the cell's atoms again at its volume, to 0.003 eV/Å, and found its force constants by perturbation theory, at 500 eV and Γ. They were interpolated to 4×4×4 wavevectors, with the long-ranged forces of the Born charges. A mode's diffusivity sums its couplings to the others by the heat flux, and we gave that sum's delta function a Gaussian's standard deviation of 1.5 meV, which is four spacings of the lower half of the modes. The modes have Bose–Einstein statistics, and the structure is frozen at every temperature. Anharmonicity, the long free paths of sound waves, any electrons' heat and a film's interfaces are left out.", "known_error": "It usually reads low, and it failed its check on films. For about 55 bulk oxide glasses at room temperature, it gave a median 0.8 of the measured value, and 0.65 to 1.1 for eight in ten. About a quarter of those were measured as diffusivities, which we multiplied by our own heat capacities. For 19 oxide and nitride films the median was 0.8 too, but that range was 0.5 to 1.6, and it predicted the changes between one laboratory's films no better than assuming none. In–Zn and In–Ga–Zn oxides read 0.45 to 0.75, and no oxide of Hf or Zr could be checked. Other temperatures are nearly unchecked, and the cold values can be much lower still, as Si₃N₄'s was at 100 K.", "cautions": ["Some of these results are doubtful; see the notes after them."], "at_300_k_w_per_m_k": 1.41, "along_x_y_and_z_at_300_k_w_per_m_k": [1.52, 1.39, 1.33], "by_temperature_w_per_m_k": {"100 K": 0.55, "150 K": 0.871, "200 K": 1.11, "250 K": 1.29, "300 K": 1.41, "400 K": 1.58, "500 K": 1.67, "600 K": 1.72}, "notes_on_the_results": {"cautions": ["In this cell, halving or doubling the Gaussian changes the value at 100 K by 12%."]}}, "dielectric_response": {"method": "Perturbation theory in r²SCAN+rVV10 by our DFT code, on a shifted 2×2×2 mesh, with the ions' part from the harmonic modes at Γ. One soft mode can dominate that part in a cell.", "known_error": "These weren't themselves checked against measurements. In 356 oxide cells both constants were a median 2% above those of a method in VASP, whose static constant erred by about 25% against measured oxides. That one was 1.6 to 1.8 times too high for five of nine films with much La or Zr, and only 0.4 to 0.6 of the four highest measured constants, those of Nb₂O₅, SrTa₂O₆, LaLuO₃ and a bismuth borate.", "electronic_dielectric_constant": 3.8, "static_dielectric_constant": 10.4, "mean_born_charges_e": {"Al": 2.63, "N": -2.46, "O": -2.09, "Sc": 3.25}}, "run_times": ["r²SCAN+rVV10 relaxation, perturbation theory with a field and Allen–Feldman sums in our DFT code (99 atoms): 334 s on 16 vCPUs (AMD EPYC)."]}